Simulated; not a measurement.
{"fragment": "CH3CH2CH2C", "formula": "C4H7", "face": "ScSi(010)", "about": "Part of a network of reactions for the thermal atomic layer deposition of ScSi on itself. The slab was cut from the crystal at rev-vdW-DF2's lattice (a = 3.975, b = 9.870, c = 3.658 Å), and is 7.6 Å thick, with its lowest 50% of atoms held and Sc and Si outermost. In rev-vdW-DF2 it had the lowest surface energy of 26 endings of 9 low-index faces that aren't polar, each in its smallest cell, at chemical potentials midway between those of the film's equilibria with its two neighbouring solids. In rev-vdW-DF2's tests of this slab with Cl, CO and an adatom, a finer k-mesh than the energies' moved an energy of adsorption by up to 0.01 eV (0.6%), a wider cell (where the site was the same) by 0.007 eV (0.3%), and more held layers by 0.02 eV (1.1%), where the percentages are of those energies' mean size. Its low work function can bring the program's warning of density in the vacuum, but 7.5 Å more vacuum moved the energies of HN(CH₃)₂, CH₃ and Br by at most 0.001 eV (0.1% of their binding).", "method": "Plane-wave PAW DFT. rev-vdW-DF2 made the structures and vibrations, from starts that learned potentials proposed, and r²SCAN+rVV10, optB88-vdW and RPBE are single points on those structures. optB88-vdW is close kin to rev-vdW-DF2, so their agreement shows little, and RPBE has no dispersion, so it binds large fragments too weakly. A star marks what is adsorbed. Each fragment is alone in its cell on a clean face, where a film that grows is crowded and rough. Energies are electronic, with no zero-point energy unless they say so. The slab is Sc32Si32, with its lowest 32 atoms held, in a cell of 1.16 nm² by 25 Å, with a dipole correction. Its k-mesh is 2×2 shifted for structures and 3×3 for energies, which are extrapolated from a Gaussian smearing of 0.2 eV. Each energy had a search for lower electronic states. rev-vdW-DF2's also tested for a magnet, and the other methods have spin only where it found one. Free molecules and solids were relaxed in rev-vdW-DF2 too, in cells and meshes of their own, and each method has one cutoff for them and the slab. Atoms count as bonded within 1.22 times the sum of their covalent radii plus 0.1 Å, and hollows of different stacking aren't told apart. Wavenumbers are with the slab held still, so by the reduced mass the stretch of a bond to one of its atoms is too low, by up to about half where that atom is much the lighter.", "search": "The learned potential PET-MAD relaxed 112 starts, which were made by docking it at random sites. It then tried 64 changes to the lowest. Another learned potential relaxed 144 more starts. DFT relaxed 5 of the proposed structures.", "known_errors": ["Against 9 binding energies of H, O and small molecules on Ru, Rh and Ir, derived from measurements, the mean absolute error was 0.33 eV (29% of the mean size) in rev-vdW-DF2, 0.49 (43%) in r²SCAN+rVV10, 0.33 (29%) in optB88-vdW and 0.29 (25%) in RPBE. In rev-vdW-DF2, all of them were too strong. RPBE's error is mostly that of NH₃ and two alkanes, which it binds too weakly or not at all. In rev-vdW-DF2, 7 differences between them of over 0.2 eV (0.61 on average) were 25% off, and 100% had the right sign. So rev-vdW-DF2 missed our pass mark (0.2 eV and 25%, with differences under 50% off and 85% right in sign). Trends between faces are barely tested. No measured case had a halogen, a precursor or a large ligand, or was on Mo or a compound.", "A random 75 early fragments were searched again, about three times as hard and from another seed. In rev-vdW-DF2 that found a state over 0.1 eV lower (3% of a mean formation energy) in 6 of them, by at most 0.8 eV. The larger ones among them had had about 50 to 65 starts on PET-MAD, where later ones have 112."], "first_starts_that_became_something_else_on_PET-MAD": {"CH3CH2CHCH*": 2}, "formation_energy_eV": {"reaction": "4 CH4(g) → CH3CH2CH2C* + 4.5 H2(g)", "rev-vdW-DF2": 3.06, "r²SCAN+rVV10": 3.46, "optB88-vdW": 2.98, "RPBE": 4.36, "range": "1.38 eV, 40% of their mean size (0.48 eV without RPBE)", "signs": "agree"}, "in_rev-vdW-DF2": {"bonded": "C to 2 Sc and 2 Si; C to 1 Sc; H to 1 Sc", "bonds_to_the_slab_Å": {"C1–Si(s)": [2.0, 2.01], "C1–Sc(s)": [2.22, 2.22], "C2–Sc(s)": [2.65], "H3–Sc(s)": [2.24]}, "own_bonds_Å": {"C1–C2": 1.51, "C2–H3": 1.15, "C2–C5": 1.54, "C5–C8": 1.53}, "bader_charge_e": -1.77, "bader_charges_e": {"C1": -1.59, "C2": 0.01, "C5": 0.06, "C8": 0.02}, "work_function_eV": {"clean": 2.93, "with_it": 2.85}, "d_band_centre_of_the_bonded_atoms_when_clean_eV": 1.38, "largest_move_of_a_slab_atom_Å": 0.22, "wavenumbers_cm-1": "39 69 113 160 217 282 345 403 475 566 743 845 860 963 1037 1059 1068 1209 1248 1298 1321 1346 1417 1420 1432 1450 2445 2853 2861 2911 2944 2963 2999", "poses_and_their_eV_above_it_on_the_structures_mesh": [["C to 2 Sc and 2 Si; C to 1 Sc; H to 1 Sc", 0.0], ["C to 2 Sc and 1 Si; C to 1 Sc; H to 1 Sc", 0.05], ["C to 2 Sc and 1 Si; C to 1 Sc (×2); H to 1 Sc (×2)", 0.15], ["C to 2 Sc and 1 Si", 0.17]], "structure_Å": "C1 0.00 0.00 0.81; C2 -0.37 0.40 2.22; H3 -1.31 1.07 2.28; H4 0.42 1.05 2.65; C5 -0.65 -0.76 3.19; H6 -0.93 -0.35 4.18; H7 -1.51 -1.34 2.83; C8 0.56 -1.68 3.34; H9 0.41 -2.42 4.14; H10 1.48 -1.11 3.57; H11 0.74 -2.26 2.41; Si(s) -1.17 -1.26 -0.23; Si(s) 1.15 1.25 -0.25; Sc(s) 1.53 -1.42 0.07; Sc(s) -1.55 1.41 0.07"}, "run_times": ["a search for a fragment's poses with the learned potential PET-MAD (75 atoms): 478 s on 16 vCPUs (AMD EPYC).", "relaxations with a learned potential, and not DFT (75 atoms): 29 s on one shared H100.", "rev-vdW-DF2 relaxation of a slab, 6 runs (64 to 75 atoms): 66 to 423 s each on 16 vCPUs (AMD EPYC, Intel Xeon).", "rev-vdW-DF2 single point on a slab, with a search for lower electronic states, 4 runs (64 to 75 atoms): 26 to 1,355 s each on 16 vCPUs (AMD EPYC, Intel Xeon).", "r²SCAN+rVV10 single point on a slab, with a search for lower electronic states, 2 runs (64 to 75 atoms): 99 to 127 s each on 16 vCPUs (AMD EPYC).", "optB88-vdW single point on a slab, with a search for lower electronic states, 2 runs (64 to 75 atoms): 34 to 45 s each on 16 vCPUs (AMD EPYC).", "RPBE single point on a slab, with a search for lower electronic states, 2 runs (64 to 75 atoms): 43 to 48 s each on 16 vCPUs (AMD EPYC, Intel Xeon).", "rev-vdW-DF2 force constants of an adsorbate by finite differences in the DFT code, 2 runs (75 atoms): 588 to 852 s each on 16 vCPUs (AMD EPYC, Intel Xeon)."]}